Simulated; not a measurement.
{"formula": "LiP", "space_group": "P2_12_12_1", "property": "electric field gradients and quadrupole couplings", "method": {"name": "r²SCAN", "program": "dft", "known_error": "In our tests on 74 crystals, 83 quadrupole couplings of various elements lay typically 10% from the measured ones, and within 25% four times in five, though small ones can be far off."}, "notes": ["The gradients are for atoms at rest. Vzz is the tensor's principal value of largest size. A coupling is the size of eQVzz/h, for the isotope's tabulated quadrupole moment Q (Stone, IAEA, INDC(NDS)-0833, 2021). A site's number counts its element's sites in the structure's order.", "The remaining notes are on the crystal's structure and ground state.", "The gap in r²SCAN is typically 20 to 30% too narrow, by our tests."], "caution": "Some of these results are doubtful; see the notes after them.", "structure": {"cell": {"a": 4.915, "b": 5.63, "c": 9.258}, "sites": [["Li", "4a", 0.1307, 0.1036, 0.0658], ["Li", "4a", 0.1569, 0.2178, 0.7539], ["P", "4a", 0.1199, 0.1637, 0.3672], ["P", "4a", 0.1369, 0.5376, 0.9519]], "relaxed_in": "r²SCAN", "starting_structure": "a calculated one from the Alexandria database"}, "values": {"sites": {"Li1": {"Vzz_1e21_V_per_m2": -0.025, "asymmetry": 0.94, "Vzz_axis": "at 14° to its shortest bond (to P)", "isotope": "7Li", "quadrupole_coupling_size_MHz": 0.024, "highest_NQR_line_MHz": 0.014}, "Li2": {"Vzz_1e21_V_per_m2": 0.048, "asymmetry": 0.96, "Vzz_axis": "at 77° to its shortest bond (to P)", "isotope": "7Li", "quadrupole_coupling_size_MHz": 0.047, "highest_NQR_line_MHz": 0.027}, "P1": {"Vzz_1e21_V_per_m2": -10.9, "asymmetry": 0.86}, "P2": {"Vzz_1e21_V_per_m2": -9.83, "asymmetry": 0.85}}}, "ground_state": {"method": "r²SCAN", "program": "dft", "energy_above_hull_meV_per_atom": 7, "magnetic_order": "none"}, "notes_on_the_results": {"notes": ["Where the asymmetry is near 1, Vzz's sign and axis say little.", "The remaining notes are on the crystal's structure and ground state.", "The crystal lies 7 meV per atom above another structure of this formula, a measured one (COD 9015447) in space group P2_1/c."]}, "run_times": {"this_property": ["r²SCAN single point with electric field gradients (16 atoms, 150 k-points): 21 s on 4 vCPUs (Intel Xeon)."]}}